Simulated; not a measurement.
{"formula": "LaYNi", "space_group": "P2_1/m", "property": "orbital make-up of the electronic states", "method": {"name": "r²SCAN, with Löwdin's projections of the states", "program": "our DFT code", "known_error": "In our tests on 61 crystals, our DFT code and VASP agreed within 0.05 eV on a centre and 1 point on a share nine times in ten, but another choice of orbitals often changes a share by 10 to 60% of itself, and typically moves a centre by 0.1 eV, or by 0.3 for an early metal's d and 0.7 for a metal's p."}, "notes": ["Our DFT code projects the states on free atoms' orbitals, made orthogonal by Löwdin's method, and our own script averages over energy, so counts and shares are approximate.", "A shell's centre is the mean energy of the middle 80% of its filled states, over all its element's atoms, and its marks are the means around their 10% and 90% points. Its count includes its share of the bonds, so a formally empty shell has one too.", "Energies are from the Fermi level, and states are counted down to −12 eV, or −17 for La 5d and Y 4d. A shell may have gaps between its marks, so its centre is a mean and needn't be a level. Weight in a distant band can pull a mark far out, and the centre too.", "Densities of states are of both spins, and are converged to about 5%, except beside narrow peaks and in dips. Those at the Fermi level are averaged over about 0.1 eV, so beside a steep edge they take in its tail.", "The rest of the states lies in shells that aren't named, such as most elements' outer s, or in no orbital, as between the atoms. Most metals' empty p shells aren't projected on, so their neighbours' counts and shares take in part of that weight.", "The d shells of La and Y are wide enough to take in part of the neighbours' states, so their weight in the filled states and at the Fermi level can be too high.", "The f shell of La is empty in the free atom, so its count is mixed in from other states, and its weight in the filled states and at the Fermi level depends much on the projection."], "structure": {"cell": {"a": 5.534, "b": 4.441, "c": 6.934, "beta": 108.66}, "sites": [["La", "2e", 0.0086, 0.25, 0.3082], ["Y", "2e", 0.5689, 0.25, 0.8179], ["Ni", "2e", 0.1349, 0.25, 0.9563]], "relaxed_in": "r²SCAN", "starting_structure": "a calculated one from the Alexandria database"}, "values": {"filled_shells": {"La 5d": {"electrons_per_atom": 2.6, "centre_eV": -1.54, "lower_mark_eV": -3.2, "upper_mark_eV": -0.2}, "La 4f": {"electrons_per_atom": 0.2, "centre_eV": -1.39, "lower_mark_eV": -2.7, "upper_mark_eV": -0.1}, "Y 4d": {"electrons_per_atom": 1.9, "centre_eV": -1.47, "lower_mark_eV": -3.1, "upper_mark_eV": -0.2}, "Ni 3d": {"electrons_per_atom": 8.8, "centre_eV": -2.1, "lower_mark_eV": -2.7, "upper_mark_eV": -1.4}}, "states_at_the_fermi_level_per_eV_per_atom": 0.82, "mean_states_per_eV_per_atom_in_ranges_from_the_fermi_level": {"−1.5 to 0 eV": 0.88, "−0.3 to 0 eV": 0.95, "0 to 0.3 eV": 0.81, "0 to 1.5 eV": 1.14}, "shares_at_the_fermi_level_percent": {"Y 4d": 35, "La 5d": 35, "Ni 3d": 9, "La 4f": 5, "the rest": 17}, "states_at_the_fermi_level_per_eV_per_atom_of_its_element": {"La 5d": 0.85, "La 4f": 0.12, "Y 4d": 0.86, "Ni 3d": 0.21}}, "ground_state": {"method": "r²SCAN", "program": "our DFT code", "energy_above_hull_meV_per_atom": 42, "magnetic_order": "none"}, "notes_on_the_results": {"notes": ["Within 1.5 eV of the Fermi level the density of states, per eV and atom and averaged over about 0.1 eV, is highest (1.66) at +1.05 eV. Within 1.5 eV of the Fermi level it is lowest (0.75) at −0.70 eV."]}, "run_times": {"this_property": ["Our DFT code, r²SCAN single point with density of states (6 atoms, 336 k-points, 1,950-point k-mesh for the density of states): 22 s on 16 vCPUs (AMD EPYC)."]}}